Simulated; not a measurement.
{"material": "amorphous SiO₂/largely crystalline HfO₂ with an oxide layer of 50% Ca and 50% Mg", "family": "dipole layers between amorphous silica and largely crystalline hafnia", "design": {"dopant": "Mg", "codopant": "Ca", "share": 50}, "added_cations_1e14_per_cm2": {"Ca": 3.63, "Mg": 3.63}, "method": "Learned potentials made this structure. NEP89 quenched the two films, and PET-MAD relaxed them, and then, with every mass set to 25 u, melted the middle of the stack at 5000 K, held it at 3200 K for 4.5 ps, cooled it to 1400 K in 9 ps and then to 100 K, and relaxed it. r²SCAN at 500 eV (PAW, Γ point, dipole correction) then relaxed it for up to 12 steps, towards 0.12 eV/Å. Atoms tagged 0 stayed where the potentials put them, and those tagged 2 moved as one body. The undoped stacks' and crystalline oxides' values were calculated beforehand in the DFT code, with the same PAW files. A threshold shift is the vacuum step of a blank, which is the same stack with a layer of HfO₂, less this stack's.", "check_against_measurements": "This method missed its check: for six elements, differences between mean shifts were 0.32 V off, where 0.25 was allowed and predicting no change gives 0.44. That supports a large change's direction, and not its size. The other quantities are unchecked. No measured shift was compared for Ca.", "limits": "There is no silicon channel, gate metal or fixed charge, and the layer was put at the interface by hand. The potentials have no explicit long-range electrostatics. PET-MAD's energies favour large dipoles more than r²SCAN's do, so it probably exaggerates differences between layers. The slab's free faces can set its gap. The melt's height is fixed by an assumed volume for each oxide, which the added thickness mostly repeats.", "note": "This is one small glass. Its step scatters from glass to glass by 0.6 to 1.2 V, depending on the layer, so only the mean of many is a prediction. A state's shares are as the DFT code divides it among the atoms, and another division would give other shares.", "zero_of_the_shifts": "The blank only adds HfO₂ to HfO₂, which should shift nothing, yet its vacuum step lies 0.26 ± 0.05 V from that of the stack with no layer, for an unknown cause. So the zero of these shifts is unsure by about that much, and those from the blank were mostly more negative than the measured ones.", "threshold_shift_of_all_cells_V": {"mean": -0.598, "standard_error": 0.076, "cells": 128, "mean_from_the_stack_with_no_layer": -0.333}, "r2SCAN": {"vacuum_step_hafnia_less_silica_eV": 0.438, "slab_gap_eV": 3.833, "highest_filled_state_shares": {"O": 0.96, "Si": 0.0, "Hf": 0.04, "Mg": 0.0, "Ca": 0.0}, "lowest_empty_state_shares": {"O": 0.67, "Si": 0.31, "Hf": 0.0, "Mg": 0.01, "Ca": 0.01}, "threshold_shift_V": -1.987, "largest_force_left_eV_per_angstrom": 0.11, "dopants": {"Ca": {"effective_coordination_number": 4.47, "oxygen_bond_angstrom": 2.31, "share_of_its_oxygens_on_Si": 0.56, "share_of_its_oxygens_on_Hf": 0.5}, "Mg": {"effective_coordination_number": 4.32, "oxygen_bond_angstrom": 2.024, "share_of_its_oxygens_on_Si": 0.64, "share_of_its_oxygens_on_Hf": 0.36}}, "Si_O_Si_bridges": 42, "oxygens_on_one_Si": 12, "O_O_bonds": 0}, "structure_from_the_learned_potentials": {"cell_angstrom": [10.5, 10.5, 28.0], "elements": "O O Si O O O O O O O Si O O O Si Si O O Si Si O O Si Si O O Si O Si Si O Si Si Si Si Si O Si Si O Si O Si O O O O O Si O O O O O O Si O O O O O O O Si O O Si O O O O O Hf O O Hf O O O O O Hf Hf Hf O Hf O O O O Hf O O O Hf O O Hf Hf O O O O O O O Hf O O O Hf Hf Hf O O O O O O O O Hf O O O Hf Hf Hf O Hf O Hf O O Hf O O O O Hf Hf Hf O O Mg O Ca Mg Mg O O O O O Ca Ca Mg Ca O O", "tags": "0101110100101101000010010111110001110000000001010000111101111101111110002112122122111122222122111122112112122111211221212211211212222112112212211111111111111111", "positions_angstrom": [[8.918, 8.432, 8.42], [3.642, 0.107, 12.602], [9.775, 1.052, 7.186], [7.797, 10.127, 10.16], [9.71, 8.499, 10.919], [5.536, 0.719, 11.068], [4.837, 8.443, 8.018], [1.152, 8.598, 12.606], [6.283, 1.078, 8.634], [0.777, 1.049, 6.599], [5.902, 7.352, 11.187], [5.702, 6.305, 5.59], [0.801, 0.134, 10.912], [4.983, 6.668, 10.039], [7.134, 6.383, 6.462], [8.3, 10.334, 13.791], [3.78, 4.45, 5.335], [2.109, 9.531, 5.474], [1.842, 8.138, 6.316], [5.511, 2.351, 7.988], [8.875, 0.593, 15.171], [2.535, 3.349, 7.288], [4.111, 5.93, 5.985], [8.874, 3.394, 10.44], [6.579, 3.515, 7.765], [9.627, 10.357, 12.826], [0.519, 1.372, 9.94], [4.39, 4.523, 11.992], [0.084, 9.514, 11.829], [8.438, 8.661, 9.938], [4.159, 5.885, 7.609], [8.142, 3.76, 7.488], [2.794, 3.078, 8.858], [10.13, 1.719, 15.133], [2.8, 4.7, 11.6], [1.528, 6.995, 13.07], [8.94, 2.442, 6.887], [2.239, 0.499, 6.172], [9.228, 8.556, 6.829], [8.087, 7.658, 6.06], [5.133, 6.892, 8.452], [8.111, 5.044, 6.462], [3.501, 2.99, 6.024], [4.367, 2.756, 9.057], [4.866, 2.257, 6.514], [10.322, 2.65, 10.661], [2.849, 6.98, 5.667], [7.688, 2.233, 10.684], [3.508, 9.333, 8.347], [3.264, 0.193, 7.453], [6.653, 6.576, 8.004], [2.259, 8.384, 7.884], [7.374, 7.594, 10.548], [2.379, 6.277, 11.82], [2.001, 3.836, 12.714], [4.371, 10.067, 11.304], [0.204, 7.961, 6.372], [2.533, 4.234, 10.021], [7.827, 8.822, 13.979], [6.148, 6.406, 12.491], [5.208, 8.706, 11.696], [9.744, 2.767, 13.968], [8.663, 4.085, 8.998], [6.846, 0.912, 10.148], [3.569, 9.753, 9.913], [8.843, 4.288, 11.763], [5.446, 5.015, 13.128], [1.903, 1.811, 9.291], [0.17, 6.115, 13.232], [9.102, 10.183, 6.577], [2.8, 1.732, 5.241], [9.939, 0.973, 8.806], [10.089, 7.815, 22.332], [1.435, 10.241, 19.107], [6.802, 2.253, 16.817], [6.589, 2.567, 22.334], [1.354, 4.994, 19.089], [1.342, 3.86, 22.706], [3.089, 1.092, 20.945], [4.824, 10.152, 19.049], [10.087, 9.066, 20.748], [3.089, 2.566, 22.332], [4.868, 1.169, 16.65], [10.049, 8.77, 18.635], [1.078, 0.996, 15.159], [8.43, 6.178, 17.184], [8.339, 1.421, 22.759], [3.089, 6.343, 20.946], [6.59, 6.342, 20.946], [8.337, 9.11, 22.706], [8.339, 5.23, 21.234], [8.256, 10.21, 19.1], [10.09, 6.344, 20.943], [1.338, 1.419, 22.756], [1.383, 0.916, 17.375], [8.286, 7.713, 18.679], [2.943, 10.168, 17.002], [10.075, 3.627, 18.597], [3.089, 7.816, 22.333], [4.838, 1.42, 22.758], [8.41, 2.384, 18.789], [7.984, 5.77, 15.316], [10.088, 1.093, 20.946], [4.754, 10.306, 15.102], [10.105, 10.262, 17.308], [4.84, 6.67, 22.758], [4.773, 6.224, 17.59], [6.588, 9.065, 20.75], [10.088, 3.817, 20.752], [7.191, 0.905, 13.282], [6.513, 8.848, 18.629], [8.299, 0.871, 17.397], [6.59, 7.815, 22.333], [1.332, 7.712, 18.911], [4.857, 5.288, 14.604], [4.835, 3.86, 22.707], [8.335, 3.862, 22.708], [6.363, 7.422, 17.025], [6.589, 1.093, 20.946], [4.753, 4.905, 19.138], [8.341, 6.669, 22.759], [4.839, 10.479, 21.233], [10.158, 7.418, 17.009], [2.978, 2.232, 16.879], [3.089, 3.816, 20.748], [3.103, 3.502, 18.582], [6.6, 3.47, 18.617], [1.338, 10.48, 21.231], [4.83, 7.623, 19.026], [4.839, 5.23, 21.234], [4.838, 9.11, 22.707], [8.337, 10.481, 21.233], [6.588, 3.815, 20.75], [1.272, 2.45, 18.743], [3.141, 8.915, 18.636], [1.337, 9.11, 22.704], [10.209, 4.947, 17.105], [8.354, 4.939, 18.984], [3.089, 9.064, 20.749], [10.089, 2.566, 22.334], [1.357, 6.306, 17.489], [1.338, 5.23, 21.234], [1.338, 6.67, 22.758], [6.38, 4.853, 17.191], [7.976, 2.711, 12.91], [6.646, 10.166, 17.025], [2.58, 9.626, 14.558], [5.186, 1.041, 13.621], [6.4, 4.009, 15.408], [3.136, 7.421, 17.139], [9.995, 2.254, 16.703], [4.864, 2.41, 18.539], [3.049, 4.899, 17.072], [2.367, 7.298, 14.386], [3.099, 3.757, 14.991], [8.485, 6.581, 13.37], [0.094, 4.164, 12.823], [5.982, 8.492, 15.154], [4.912, 2.428, 15.045], [6.62, 3.941, 13.388]]}, "structure_after_r2SCAN": {"cell_angstrom": [10.5, 10.5, 28.0], "elements": "O O Si O O O O O O O Si O O O Si Si O O Si Si O O Si Si O O Si O Si Si O Si Si Si Si Si O Si Si O Si O Si O O O O O Si O O O O O O Si O O O O O O O Si O O Si O O O O O Hf O O Hf O O O O O Hf Hf Hf O Hf O O O O Hf O O O Hf O O Hf Hf O O O O O O O Hf O O O Hf Hf Hf O O O O O O O O Hf O O O Hf Hf Hf O Hf O Hf O O Hf O O O O Hf Hf Hf O O Mg O Ca Mg Mg O O O O O Ca Ca Mg Ca O O", "tags": "0101110100101101000010010111110001110000000001010000111101111101111110002112122122111122222122111122112112122111211221212211211212222112112212211111111111111111", "positions_angstrom": [[8.918, 8.432, 8.42], [3.535, 0.086, 12.517], [9.775, 1.052, 7.186], [7.747, 10.067, 10.143], [9.699, 8.424, 10.848], [5.469, 0.669, 11.002], [4.837, 8.443, 8.018], [1.078, 8.54, 12.55], [6.283, 1.078, 8.634], [0.777, 1.049, 6.599], [5.851, 7.308, 11.204], [5.702, 6.305, 5.59], [0.78, 0.096, 10.881], [4.954, 6.652, 10.025], [7.134, 6.383, 6.462], [8.161, 10.192, 13.61], [3.78, 4.45, 5.335], [2.109, 9.531, 5.474], [1.842, 8.138, 6.316], [5.511, 2.351, 7.988], [8.713, 0.406, 15.004], [2.535, 3.349, 7.288], [4.111, 5.93, 5.985], [8.842, 3.365, 10.431], [6.579, 3.515, 7.765], [9.51, 10.288, 12.682], [0.518, 1.366, 9.946], [4.288, 4.52, 11.846], [0.037, 9.462, 11.76], [8.396, 8.606, 9.932], [4.159, 5.885, 7.609], [8.142, 3.76, 7.488], [2.794, 3.078, 8.858], [9.984, 1.507, 14.989], [2.701, 4.688, 11.508], [1.473, 6.929, 12.962], [8.94, 2.442, 6.887], [2.239, 0.499, 6.172], [9.228, 8.556, 6.829], [8.087, 7.658, 6.06], [5.133, 6.892, 8.452], [8.111, 5.044, 6.462], [3.501, 2.99, 6.024], [4.367, 2.756, 9.057], [4.866, 2.257, 6.514], [10.297, 2.638, 10.663], [2.849, 6.98, 5.667], [7.678, 2.181, 10.65], [3.508, 9.333, 8.347], [3.264, 0.193, 7.453], [6.653, 6.576, 8.004], [2.259, 8.384, 7.884], [7.335, 7.542, 10.564], [2.253, 6.253, 11.657], [1.91, 3.793, 12.599], [4.313, 10.024, 11.273], [0.204, 7.961, 6.372], [2.455, 4.258, 9.926], [7.692, 8.678, 13.746], [6.036, 6.331, 12.494], [5.158, 8.671, 11.69], [9.638, 2.616, 13.865], [8.663, 4.085, 8.998], [6.815, 0.866, 10.148], [3.506, 9.704, 9.902], [8.758, 4.255, 11.752], [5.311, 4.896, 13.047], [1.907, 1.805, 9.3], [0.124, 6.047, 13.169], [9.102, 10.183, 6.577], [2.8, 1.732, 5.241], [9.939, 0.973, 8.806], [9.881, 7.446, 22.107], [1.229, 9.877, 18.877], [6.629, 1.924, 16.642], [6.381, 2.198, 22.109], [1.152, 4.63, 18.868], [1.134, 3.491, 22.481], [2.881, 0.722, 20.72], [4.622, 9.819, 18.786], [9.879, 8.697, 20.523], [2.881, 2.196, 22.107], [4.702, 0.841, 16.545], [9.849, 8.435, 18.407], [0.92, 0.779, 14.964], [8.224, 5.846, 16.984], [8.131, 1.052, 22.533], [2.881, 5.973, 20.721], [6.382, 5.972, 20.721], [8.129, 8.741, 22.481], [8.131, 4.86, 21.008], [8.07, 9.842, 18.88], [9.882, 5.975, 20.717], [1.13, 1.05, 22.531], [1.198, 0.589, 17.204], [8.083, 7.359, 18.443], [2.751, 9.831, 16.781], [9.886, 3.286, 18.393], [2.881, 7.447, 22.108], [4.63, 1.05, 22.533], [8.225, 2.033, 18.615], [7.816, 5.55, 15.079], [9.88, 0.724, 20.721], [4.662, 10.064, 14.922], [9.919, 9.94, 17.08], [4.632, 6.3, 22.533], [4.572, 5.896, 17.349], [6.38, 8.696, 20.525], [9.88, 3.448, 20.527], [7.086, 0.791, 13.108], [6.315, 8.499, 18.403], [8.119, 0.542, 17.218], [6.382, 7.445, 22.108], [1.113, 7.36, 18.725], [4.678, 5.072, 14.511], [4.627, 3.491, 22.482], [8.127, 3.492, 22.483], [6.145, 7.113, 16.786], [6.381, 0.723, 20.721], [4.544, 4.571, 18.896], [8.133, 6.3, 22.533], [4.631, 10.11, 21.008], [9.971, 7.104, 16.786], [2.806, 1.884, 16.708], [2.881, 3.447, 20.523], [2.908, 3.171, 18.382], [6.434, 3.145, 18.422], [1.13, 10.111, 21.006], [4.634, 7.28, 18.793], [4.631, 4.861, 21.009], [4.63, 8.741, 22.481], [8.129, 10.112, 21.008], [6.38, 3.446, 20.525], [1.086, 2.101, 18.566], [2.937, 8.557, 18.418], [1.129, 8.741, 22.479], [9.994, 4.625, 16.895], [8.158, 4.586, 18.774], [2.881, 8.695, 20.524], [9.881, 2.196, 22.109], [1.144, 5.974, 17.31], [1.13, 4.861, 21.009], [1.13, 6.3, 22.533], [6.241, 4.55, 16.998], [7.879, 2.616, 12.836], [6.492, 9.83, 16.815], [2.489, 9.485, 14.421], [5.107, 0.901, 13.544], [6.177, 3.686, 15.254], [2.911, 7.075, 16.955], [9.84, 1.972, 16.564], [4.689, 2.087, 18.354], [2.833, 4.558, 16.849], [2.412, 7.214, 14.2], [2.927, 3.44, 14.846], [8.426, 6.47, 13.244], [0.009, 4.082, 12.8], [5.846, 8.218, 14.933], [4.749, 2.202, 14.95], [6.415, 3.738, 13.22]]}, "run_times": ["melt and quench of 2 cells with the learned potential PET-MAD, 64 runs (160 atoms): 2,110 to 10,808 s each on 4 vCPUs (AMD EPYC, Intel Xeon).", "r²SCAN relaxation, 128 runs (160 atoms): 82 to 822 s each on 16 vCPUs (AMD EPYC, Intel Xeon).", "HSE06 single point, 4 runs (160 atoms): 378 to 899 s each on 16 vCPUs (AMD EPYC, Intel Xeon)."]}